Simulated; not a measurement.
{"fragment": "CH3CH2CHC", "formula": "C4H6", "face": "Ni(111)", "about": "Part of a network of reactions for the thermal atomic layer deposition of Ni on itself. The slab was cut from the crystal at rev-vdW-DF2's lattice (a = 3.497 Å), and is 6.1 Å thick, with its lowest 50% of atoms held. It's a magnet in rev-vdW-DF2, with up to 0.7 μB on an atom, and the learned potentials that proposed its structures take no spin. In rev-vdW-DF2's tests of this slab with Cl, CO and an adatom, a finer k-mesh than the energies' moved an energy of adsorption by up to 0.01 eV (0.8%), a wider cell (where the site was the same) by 0.007 eV (0.4%), and more held layers by 0.01 eV (0.6%), where the percentages are of those energies' mean size. r²SCAN+rVV10 makes the clean slab a stronger magnet than rev-vdW-DF2 does (0.81 μB an atom against 0.65), and can stand apart on it: counted from CH₄ and H₂, it puts a C atom 0.48 eV higher, against at most 0.13 on the pure metals without spin.", "method": "Plane-wave PAW DFT. rev-vdW-DF2 made the structures and vibrations, from starts that learned potentials proposed, and r²SCAN+rVV10, optB88-vdW and RPBE are single points on those structures. optB88-vdW is close kin to rev-vdW-DF2, so their agreement shows little, and RPBE has no dispersion, so it binds large fragments too weakly. A star marks what is adsorbed. Each fragment is alone in its cell on a clean face, where a film that grows is crowded and rough. Energies are electronic, with no zero-point energy unless they say so. The slab is Ni64, with its lowest 32 atoms held, in a cell of 0.85 nm² by 25 Å, with a dipole correction. Its k-mesh is 2×2 shifted for structures and 3×3 shifted for energies, which are extrapolated from a Gaussian smearing of 0.2 eV. Each energy had a search for lower electronic states. rev-vdW-DF2's also tested for a magnet, and the other methods have spin only where it found one. Free molecules and solids were relaxed in rev-vdW-DF2 too, in cells and meshes of their own, and each method has one cutoff for them and the slab. Atoms count as bonded within 1.22 times the sum of their covalent radii plus 0.1 Å, and hollows of different stacking aren't told apart. Wavenumbers are with the slab held still, so by the reduced mass the stretch of a bond to one of its atoms is too low, by up to about half where that atom is much the lighter.", "search": "The learned potential PET-MAD relaxed 112 starts, which were made by docking it at random sites. It then tried 64 changes to the lowest. Another learned potential relaxed 144 more starts. DFT relaxed 4 of the proposed structures.", "known_errors": ["Against 9 binding energies of H, O and small molecules on Ru, Rh and Ir, derived from measurements, the mean absolute error was 0.33 eV (29% of the mean size) in rev-vdW-DF2, 0.49 (43%) in r²SCAN+rVV10, 0.33 (29%) in optB88-vdW and 0.29 (25%) in RPBE. In rev-vdW-DF2, all of them were too strong. RPBE's error is mostly that of NH₃ and two alkanes, which it binds too weakly or not at all. In rev-vdW-DF2, 7 differences between them of over 0.2 eV (0.61 on average) were 25% off, and 100% had the right sign. So rev-vdW-DF2 missed our pass mark (0.2 eV and 25%, with differences under 50% off and 85% right in sign). Trends between faces are barely tested. No measured case had a halogen, a precursor or a large ligand, or was on Mo or a compound.", "A random 75 early fragments were searched again, about three times as hard and from another seed. In rev-vdW-DF2 that found a state over 0.1 eV lower (3% of a mean formation energy) in 6 of them, by at most 0.8 eV. The larger ones among them had had about 50 to 65 starts on PET-MAD, where later ones have 112."], "formation_energy_eV": {"reaction": "4 CH4(g) → CH3CH2CHC* + 5 H2(g)", "rev-vdW-DF2": 2.94, "r²SCAN+rVV10": 3.37, "optB88-vdW": 2.93, "RPBE": 4.29, "range": "1.36 eV, 40% of their mean size (0.44 eV without RPBE)", "signs": "agree"}, "in_rev-vdW-DF2": {"bonded": "C to 3 Ni; C to 1 Ni", "bonds_to_the_slab_Å": {"C1–Ni(s)": [1.84, 1.85, 1.9], "C2–Ni(s)": [2.22]}, "own_bonds_Å": {"C1–C2": 1.38, "C2–C4": 1.51, "C4–C7": 1.53}, "bader_charge_e": -0.38, "bader_charges_e": {"C1": -0.44, "C2": -0.07, "C4": 0.06, "C7": 0.03}, "work_function_eV": {"clean": 5.33, "with_it": 4.66}, "d_band_centre_of_the_bonded_atoms_when_clean_eV": -1.46, "moment_of_the_cell_μB": {"clean": 41.45, "with_it": 40.08}, "largest_move_of_a_slab_atom_Å": 0.14, "wavenumbers_cm-1": "69 84 117 178 220 239 346 414 474 582 749 787 866 1004 1035 1073 1204 1222 1283 1353 1401 1410 1426 1433 2875 2889 2921 2975 2985 3014", "poses_and_their_eV_above_it_on_the_structures_mesh": [["C to 3 Ni; C to 1 Ni", 0.0], ["C to 3 Ni; C to 1 Ni", 0.03], ["C to 3 Ni; C to 1 Ni", 0.09], ["C to 3 Ni; C to 1 Ni", 0.14]], "structure_Å": "C1 0.00 0.00 1.24; C2 -0.02 -0.94 2.25; H3 -1.00 -1.21 2.68; C4 1.17 -1.36 3.08; H5 2.10 -1.06 2.56; H6 1.13 -0.79 4.02; C7 1.19 -2.86 3.40; H8 2.03 -3.10 4.06; H9 1.30 -3.45 2.48; H10 0.25 -3.17 3.89; Ni(s) -0.01 -1.53 0.11; Ni(s) -1.25 0.73 0.07; Ni(s) 1.23 0.73 0.08"}, "run_times": ["a search for a fragment's poses with the learned potential PET-MAD (74 atoms): 438 s on 16 vCPUs (Intel Xeon).", "relaxations with a learned potential, and not DFT (74 atoms): 24 s on one shared H100.", "rev-vdW-DF2 relaxation of a slab, 5 runs (64 to 74 atoms): 78 to 345 s each on 16 vCPUs (AMD EPYC, Intel Xeon).", "rev-vdW-DF2 single point on a slab, with a search for lower electronic states, 3 runs (64 to 74 atoms): 123 to 237 s each on 16 vCPUs (AMD EPYC).", "r²SCAN+rVV10 single point on a slab, with a search for lower electronic states, 2 runs (64 to 74 atoms): 541 to 859 s each on 16 vCPUs (AMD EPYC).", "optB88-vdW single point on a slab, with a search for lower electronic states, 2 runs (64 to 74 atoms): 177 to 463 s each on 16 vCPUs (AMD EPYC, Intel Xeon).", "RPBE single point on a slab, with a search for lower electronic states, 2 runs (64 to 74 atoms): 187 to 523 s each on 16 vCPUs (Intel Xeon).", "rev-vdW-DF2 force constants of an adsorbate by finite differences in the DFT code, 2 runs (74 atoms): 619 to 655 s each on 16 vCPUs (AMD EPYC)."]}